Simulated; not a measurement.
{"formula": "BaLaCuSe3", "space_group": "Pnma", "property": "refractive index and optical absorption", "method": {"name": "r²SCAN+rVV10 by independent particles, moved to HSE06's gap, without excitons, local fields, phonons or spin–orbit coupling", "program": "dft", "known_error": "In our tests on 54 crystals with direct gaps over 1.2 eV, it missed the refractive index measured below the gap by 3% on average, while Abbe numbers were about a quarter too high, and absorption near the edge was often only half the measured."}, "notes": ["r²SCAN+rVV10 misplaces the f levels of La, so the transitions from or to them are unreliable.", "The onsets share the error of HSE06's gap. In our tests on 80 compounds of Cu or Ag, HSE06 missed the measured gap by 0.35 eV on average, and was usually too narrow.", "The remaining notes are on the crystal's structure and ground state.", "r²SCAN+rVV10 puts Cu's and Ag's filled d levels too high, so such a compound's gap is typically 0.6 to 1.1 eV too narrow, and can close."], "caution": "Some of these results are doubtful; see the notes after them.", "values": {"refractive_index_at_long_wavelengths": 2.54, "electronic_permittivity": 6.48, "refractive_index_at_589_nm": 2.77, "refractive_index_at_589_nm_by_polarisation": {"along a": 2.8, "along b": 2.8, "along c": 2.72}, "birefringence_at_long_wavelengths": 0.086, "birefringence_at_589_nm": 0.077, "abbe_number": null, "onset_of_direct_absorption_at_1_per_μm_eV": 2.38, "onset_above_band_gap_eV": 0.44, "onset_of_direct_absorption_at_10_per_μm_eV": 3.39, "direct_absorption_at_589_nm_per_μm": 0.024, "efficiency_of_an_ideal_solar_cell_0.5_μm_thick_by_direct_absorption_percent": 11.7}, "structure": {"cell": {"a": 11.218, "b": 4.275, "c": 13.792}, "sites": [["Ba", "4c", 0.2188, 0.25, 0.005], ["La", "4c", 0.4873, 0.25, 0.7655], ["Cu", "4c", 0.2623, 0.25, 0.2831], ["Se", "4c", 0.0965, 0.25, 0.399], ["Se", "4c", 0.2435, 0.25, 0.6821], ["Se", "4c", 0.4467, 0.25, 0.3795]], "relaxed_in": "r²SCAN+rVV10", "starting_structure": "a calculated one from the Materials Project"}, "ground_state": {"method": "r²SCAN+rVV10", "program": "dft", "energy_above_hull_meV_per_atom": 0, "magnetic_order": "none"}, "notes_on_the_results": {"notes": ["Every transition is moved up by 0.55 eV, which makes the least direct gap 1.94 eV, as in HSE06. That is also its band gap.", "The transition across r²SCAN+rVV10's least direct gap, at Γ, is forbidden or nearly so: its Kane energy 2|p|²/m is under 0.01 eV. The first transition at that point whose mean Kane energy is 1 eV or more lies 1.26 eV higher.", "Direct absorption that is under 1 per μm, but can still matter in a thick piece, begins at the least direct gap of 1.94 eV.", "Some polarisation reaches 1 per μm at 2.31 eV, and at 2.64 eV all of them do, a spread of 0.33 eV. By axis, it is first reached at 2.64 eV along a, 2.61 eV along b and 2.31 eV along c.", "Up to 9 eV, the mean ε₂, smoothed, has peaks of 9.2 at 3.9 eV and 8.7 at 6.2 eV.", "Light of 589 nm lies above the direct gap, so the index there is the real part of a complex one, which we haven't tested and which can change fast with the wavelength. The mean index rises by 0.2149 from 656 to 486 nm, for an Abbe number of 8.3, which doesn't count, since the crystal absorbs at or near those wavelengths.", "Sunlight (AM1.5G) offers 16.1 mA/cm² above the band gap of 1.94 eV, of which a film 500 nm thick on a mirror, with no reflection at its front, absorbs 7.8. With only the radiative loss of a perfect absorber with that gap, a film's efficiency would be 11.7%.", "Spin–orbit coupling, which is left out, narrows the band gap by 0.06 eV, and may move the onsets by as much.", "The remaining notes are on the crystal's structure and ground state.", "An estimate puts this formula's other structure higher. It rests on a stored DFT result in the DFT code's r²SCAN, shifted by a fit to the scale of the DFT code's r²SCAN+rVV10. Only the shift depends on a structure that a learned potential relaxed."]}, "run_times": {"this_property": ["HSE06 single point with band energies (24 atoms, 24 k-points, bands at 4 k-points): 68 s on 32 vCPUs (AMD EPYC).", "r²SCAN+rVV10 single point with independent-particle optics, 2 runs (24 atoms, 32 k-points): 34 s (1 k-point for the optics, 105 empty bands) and 18 min (186 empty bands) on 16 vCPUs (AMD EPYC).", "Together these used 5.4 vCPU-hours."]}}